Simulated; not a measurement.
{"film": "Al3Ta", "face": "Al₃Ta(110)", "precursor": "TaCp(CO)4", "co_reactants": ["Al(CH3)2Cl", "H2"], "abbreviations": {"CpH": "cyclopentadiene, C5H6", "Cp": "cyclopentadienyl, C5H5"}, "about": "A calculated cycle of thermal atomic layer deposition (ALD), in growth on one face of the film itself, so it says nothing of nucleation on another material. Its values are calculated, and use a measurement only where they say so. The precursor and the process may never have been tried, and volatility wasn't calculated. * marks an adsorbed species, (g) a gas and (s) a solid. Formulas show which atoms are joined, and no multiple bonds.", "caveat": "In rev-vdW-DF2's tests of this slab with Cl, CO and an adatom, a finer k-mesh than the energies' moved an energy of adsorption by up to 0.01 eV (0.7%), a wider cell (where the site was the same) by 0.01 eV (0.6%), and more held layers by 0.04 eV (2.3%), where the percentages are of those energies' mean size.", "series": ["Thermal ALD on Al₃Ta(110) with Al(CH3)2Cl and then H2, in which the metal's precursor changes", "Thermal ALD on Al₃Ta(110) from TaCp(CO)4, in which the co-reactant changes", "Thermal ALD from TaCp(CO)4 and Al(CH3)2Cl and then H2, in which the film or its face changes"], "conditions": "TaCp(CO)4 at 10 Pa for 2 s, then Al(CH3)2Cl at 100 Pa for 10 s, then H2 at 100 Pa for 10 s, each followed by 5 s in vacuum. Single Al(CH3)2Cl units are in equilibrium with larger molecules, which are taken to land as such units with no barrier.", "method": {"slab": "The slab was cut from the crystal at rev-vdW-DF2's lattice (a = 3.846, c = 8.550 Å), and is 8.1 Å thick, with its lowest 57% of atoms held and Al outermost. In rev-vdW-DF2 it had the lowest surface energy of 23 endings of 9 low-index faces that aren't polar, each in its smallest cell, at chemical potentials midway between those of the film's equilibria with its two neighbouring solids.", "dft": "Plane-wave PAW DFT in our DFT code. Each adsorbed fragment and each step was calculated alone on a slab about 11 to 14 Å wide. Learned potentials proposed poses and paths, and rev-vdW-DF2 gave the structures and the adsorbates' harmonic vibrations. r²SCAN+rVV10, optB88-vdW and RPBE are single points on those. optB88-vdW is close kin to rev-vdW-DF2, so their agreement shows little. RPBE has no dispersion, and can leave a molecule unbound on those structures, which acts as a false barrier to its landing, so its kinetics means little for bulky precursors.", "network": "The steps were listed by rule: the loss of each ligand, the scissions of small fragments, chosen transfers of H and of ligands, and the ways to volatile products. A step outside that list may be faster. A metal complex or silane that any of our cycles doses is taken only in the pose in which it lands, even where a step makes it on the face. Some have a form that is lower by 0.2 to about 2 eV, so such a step can be far too slow. A larger ligand breaks down only by the one or two routes that a rough search with the learned potential PET-MAD found easiest, and takes H in one order. That choice matters: for one Ru precursor, adding other cycles' carbon fragments cut the growth 7 to 600 times, and the precursor's own deposition thousands of times. The co-reactant by itself runs on all this cycle's steps, which depend on the precursor's ligands, so its own deposit, and whether growth counts as self-limited, can differ greatly between cycles on one face.", "rates": "Harmonic transition-state theory, on the adsorbates' own modes less a saddle's lowest, with those under 50 cm⁻¹ raised to that, and ideal gases with their full entropy. There's no tunnelling, and equivalent paths count once. Diffusion and a molecule's landing in its adsorbed state are assumed to have no barrier. An atom joins or leaves a solid, with no barrier, as a bare adatom. On a flat face a lone one usually lies well above the solid, so the last ligand may leave more easily at a real step or island. A metal atom can also do so with one of the face's O, as at a kink, and in a further run with one halogen. Either can give etching, which may or may not be real. Where DFT's layers of a compound film's own elements, or of Al or Zn, gather into islands, atoms also pass straight between those and the solids, which can speed etching as well as growth, though a step's values are a lone adatom's. Other atoms first have to leave theirs.", "simulation": "Our own mean-field rate equations, with 15 sites a nm² and nothing fitted to measurements, ran from the clean face for up to 100 cycles. Residues can go on building up for thousands, so even a growth that isn't marked as still changing may later fall, or stop. By-products never return, one with a metal, Si or B but no C or H leaves no faster than its vapour pressure in that functional allows (where it isn't also a reactant, and the calculated solids and 100 Pa of O2 can make it up; RPBE's is often many powers of ten above the others', and can give false etching), and the face keeps its structure. In a cycle, residues stay on top and block the face, and a solid that their chemical potentials favour is only noted. The precursor was also run by itself, on the steps that all its cycles on this face share, and once more with its metal's carbides, nitrides, oxides and phosphides free to grow and one atomic layer of the film within reach. Any carbon of its own can also become graphite, with no barrier, in a third such run, and in no other. In those three its own O, and its N except on a nitride, are crowded as its other fragments are. No other solid has a surface of its own, so the model can miss the growth of an oxide that ends a real window. The cycles ended sooner only where they repeated exactly, or were very slow to integrate. Any others are marked as still changing if their deposit varied by over 5% plus 0.005 atoms a nm² in the last 30, unless they swing. A swing's mean can depend on the time steps. The metal and each calculated compound of the film's two elements can grow, with no barrier to nucleation or to mixing, though a bare metal atom reaches a compound only through its pure solid, and one atomic layer of the earlier film can react in each cycle, or in the whole of a reactant's run by itself. Many windows rest on that depth. Bare foreign adatoms that are under 1e-20 a site name no solid, unless the face also holds islands of them, or bare carbon chains.", "crowding": "A fragment's binding weakens as in DFT's layers of it, or of one with the same two or more atoms other than H, and steeply beyond the densest, which a small cell can make too sharp for a large ligand. Any other, and NH3, is raised by the layer's spreading pressure times its van der Waals footprint, and if it's volatile by at most its binding. Any attraction in DFT's layers is left out, unless single atoms gather into islands. A gas with a calculated vapour pressure counts as volatile above 1e-4 Pa, a sharp switch that can itself start or stop the growth. Only this cycle's own layers lend their curves, so another cycle on this face may crowd the same fragment differently. A molecule that may lie on top of the layer takes almost no room, so one that evaporates slowly can pile up past a layer. A metal complex's saddle is raised as its reactants are, and any other by the mean of its two sides. There are no hydrogen bonds between unlike species, so NH3 and H2O are hindered too much. In 5678 of our rev-vdW-DF2 calculations of a fragment or a saddle in a layer of another, made after this rule was chosen, the mean rise was 0.52 eV, and 0.80 eV by this rule, whose mean error was 0.50 eV (77% of the rises' mean size). 40% of those layers were of O, CO, Cl or F, and 75% on pure metals. A full layer can jam, since a step's products need their whole size in it, which can give a false lack of growth. Growth can be very sensitive to those sizes: making one residue 7% smaller cut one cycle's a hundredfold, and giving fragments that differ only in H their own sizes, in place of one, moved some onsets by over 200 K, in several functionals alike. The model also assumes that H crowds only H, that bare metal atoms crowd only each other, that a co-reactant's own O, N, halogen, Si, B, Al or Zn species crowd only each other (but for O beside a halide or oxide precursor), and that all the rest crowd each other. In DFT's layers those groups do crowd each other. The assumption stands in for a real layer's defects and for reactions on top of it, so the groups' amounts can add up to more than a real face holds. One further run has a single group. Where a layer was calculated in two cells, and its lone fragment binds more strongly in the wider one than in the narrower, that gain is left out, as is any smaller repulsion."}, "checks_against_measurements": ["This model missed our pass mark against published processes (70% of each outcome right, and temperatures within 50 K, better than guessing their median and 75% in order). So did an earlier version, whose cases guided its changes. It ran at its own doses, on flat faces, and is fitted to no case, but wasn't built blind to any. Growth counted, self-limited or not, at any temperature that the paper tried, unless one foreign solid stayed favoured. The figures are rev-vdW-DF2's. Its new cases are too few for a pass. Of 6 processes that grew the metal, it grew it in 3, but all of those are just old cases with one more dose. In 6 that grew an oxide or a nitride, it grew no metal, but nothing else either. For 7 precursors, its temperatures of decomposition were a mean 219 K from the published ones (42% of the absolute temperature; +162 K with its sign), or 120 K (23%; +40 K) if their carbon can become graphite, against 85 K for guessing their median. Many of the published ones are only upper bounds, and one is disputed. On the old cases, which are no test of the changes, it grew the metal in 19 of the 24 that did (RPBE in 4, and rev-vdW-DF2 in 2 if every adsorbate crowds every other), and wrongly in 3 of the 11 that didn't. It was off by 78 K (16%; +58 K) in 18 lowest reported temperatures of growth, against 47 K for guessing, and by 267 K (50%; +255 K) in 8 of decomposition, or 126 K (24%; +37 K) with graphite, against 86 K. Temperatures outside 50 to 650 °C count as those ends, and without graphite 9 of the 15 precursors didn't decompose below 650 °C. Most of the processes that grew the metal burn the ligands of Ru, Rh or Ir, and none confirms the model's growth from a chloride, or of a silicide or an aluminide.", "Against the tabulated enthalpies of 26 whole reactions of 12 precursors (halides, carbonyls and RuO₄), for each molecule of precursor, the mean absolute error was 1.57 eV (47% of the mean size) in rev-vdW-DF2, 1.59 (47%) in r²SCAN+rVV10, 1.94 (57%) in optB88-vdW and 1.76 (52%) in RPBE. Every one was too far uphill in every method, so the methods' spread doesn't show this error. VASP repeated three of them in all but RPBE, and was a further 0.05 to 0.36 eV uphill (2% to 13% of the error). In rev-vdW-DF2, 93 differences between them of over 0.3 eV (5.1 on average) were 15% off, and 95% had the right sign. So rev-vdW-DF2 missed our pass mark (0.5 eV and 15%). For 3 that burn two precursors' ligands, the mean absolute error was 5.53 eV (8.9% of the mean size) in rev-vdW-DF2, 4.46 (7.1%) in r²SCAN+rVV10, 5.67 (9.1%) in optB88-vdW and 4.88 (7.8%) in RPBE. So rev-vdW-DF2 missed our pass mark (the same).", "Against 15 barriers of small molecules on Ru, Rh, Ir and NiAl, derived from measurements (three are those of functionals that match molecular beams, one of them RPBE), the mean absolute error was 0.41 eV (46% of the mean size) in rev-vdW-DF2, 0.50 (55%) in r²SCAN+rVV10, 0.35 (39%) in optB88-vdW and 0.16 (18%) in RPBE. On average rev-vdW-DF2 put the 7 from the gas 0.56 eV (77%) too low, the 5 splittings on the surface 0.29 eV (31%) too low and the 3 recombinations 0.28 eV (22%) too high. In rev-vdW-DF2, 29 differences between them of over 0.2 eV (0.87 on average) were 58% off, and 86% had the right sign. So rev-vdW-DF2 missed our pass mark (0.2 eV and 25%, with differences under 50% off and 85% right in sign). RPBE met it. Trends between faces are barely tested. No measured case had a halogen, a precursor or a large ligand, or was on Mo or a silicide.", "Against 9 binding energies of H, O and small molecules on Ru, Rh and Ir, derived from measurements, the mean absolute error was 0.33 eV (29% of the mean size) in rev-vdW-DF2, 0.49 (43%) in r²SCAN+rVV10, 0.33 (29%) in optB88-vdW and 0.29 (25%) in RPBE. In rev-vdW-DF2, all of them were too strong. RPBE's error is mostly that of NH₃ and two alkanes, which it binds too weakly or not at all. In rev-vdW-DF2, 7 differences between them of over 0.2 eV (0.61 on average) were 25% off, and 100% had the right sign. So rev-vdW-DF2 missed our pass mark (0.2 eV and 25%, with differences under 50% off and 85% right in sign). Trends between faces are barely tested. No measured case had a halogen, a precursor or a large ligand, or was on Mo or a compound."], "this_network": {"fragments": 102, "steps": {"with a saddle": 137, "with no saddle on their lowest proposed path": 3, "with an estimated top": 7, "dropped, since a fragment of theirs falls apart by itself": 2}, "layers": 17}, "how_steps_are_given": "Each functional's list is the reaction energy and the barrier (electronic, in eV), and log10 of the rate constant per second at 200, 300 and 400 °C. All are for the bare face, and count from reactants that lie apart, so crowding changes them. A rate is the constant times each reactant's coverage, and a landing's is for one site at its dose's pressure. The bonds and the prefactor are rev-vdW-DF2's, and the prefactor goes with the electronic barrier at 300 °C. The lists of fastest steps rank only scissions, chosen transfers and desorption, and not additions or most other reverse steps, which may be faster.", "cycle": {"simulation": "rev-vdW-DF2's at 400 °C", "outcome": "no growth of Al3Ta, with solid TaC favoured", "route": "A closed route for one unit of film, which doesn't run at any useful rate. It's pieced together from the commonest steps in any of that simulation's cycles, with a preference for taking up a co-reactant and for ordinary by-products.", "net": {"reaction": "TaCp(CO)4(g) + 9/2 [Al(CH3)2Cl]2(g) + 5 H2(g) → Al3Ta(s) + 6 Al(CH3)3(g) + CpH(g) + 4 CO(g) + 9 HCl(g)", "electronic energy, and free energy at 200, 300 and 400 °C with each gas at 1 bar, in eV": {"rev-vdW-DF2": [19.29, 11.59, 10.08, 8.61], "r²SCAN+rVV10": [20.28, 12.58, 11.07, 9.6], "optB88-vdW": [20.28, 12.57, 11.07, 9.6], "RPBE": [16.71, 9.0, 7.5, 6.03]}, "agreement": "The functionals agree on the sign at 300 °C, where they differ by up to 3.57 eV, or 36% of its mean size.", "by_other_methods": {"about": "Enthalpy at 298 K, partly from measurement. The gases and the solid's free atoms are in each method, in Gaussians, with rev-vdW-DF2's vibrations. The atoms condense by their elements' measured enthalpies of sublimation (CRC Handbook, 2000), and a compound forms from its elements in rev-vdW-DF2. It has no spin–orbit coupling, whose lowering of a heavy atom would put deposition further downhill. No rate or simulation uses it. Against the tabulated enthalpies of 12 reductions of gaseous halides and oxides by H₂, the mean absolute error was 0.46 eV (20% of the mean size) in ωB97M-V, 0.55 (23%) in ωB97M(2) and 0.35 (15%) in CCSD(T). So ωB97M-V missed our pass mark (0.5 eV and 15%). On the 26 reactions by which the slabs' methods were checked, the mean absolute error was 0.72 eV (21% of the mean size) in ωB97M-V, 0.85 (25%) in ωB97M(2) and 0.32 (9.4%) in CCSD(T). On the 3 that burn ligands, the mean absolute error was 1.68 eV (2.7% of the mean size) in ωB97M-V, 1.68 (2.7%) in ωB97M(2) and 0.32 (2.1%) in CCSD(T) (on the 1 that gave a value). No scored case had Rh or Ir.", "enthalpy_at_25_°C_eV": {"CCSD(T)": 18.05, "ωB97M-V": 17.97, "ωB97M(2)": 18.66}}}, "doses": [{"dose": "TaCp(CO)4", "sum": "1/5 Al3Ta(s) + TaCp(CO)4(g) + Ta(Cp)* → 3/5 Ta2Al(s) + Ta(cyclo[CCHCHCHCH])* + CpH(g) + 4 CO(g)", "steps": [{"step": "TaCp(CO)4(g) → TaCp(CO)4*", "rev-vdW-DF2": [-0.85, 0.0, 3.6, 3.6, 3.6], "r²SCAN+rVV10": [-0.93, 0.0, 3.6, 3.6, 3.6], "optB88-vdW": [-0.89, 0.0, 3.6, 3.6, 3.6], "RPBE": [1.12, 1.12, -14.2, -12.0, -10.4]}, {"step": "TaCp(CO)4* → Ta(CO)4* + (Cp)*", "rev-vdW-DF2": [-1.1, 0.75, 6.0, 7.3, 8.3], "r²SCAN+rVV10": [-1.06, 0.91, 4.3, 5.9, 7.1], "optB88-vdW": [-1.07, 0.64, 7.3, 8.3, 9.1], "RPBE": [-1.45, 8.0, 9.0, 9.6], "bonds_at_the_saddle": "Ta–C 2.61 Å", "log10_prefactor": 13.9}, {"step": "Ta(CO)4* → Ta(CO)3* + CO*", "rev-vdW-DF2": [0.18, 0.49, 7.9, 8.9, 9.5], "r²SCAN+rVV10": [0.28, 0.59, 6.8, 8.0, 8.7], "optB88-vdW": [0.18, 0.49, 7.9, 8.8, 9.5], "RPBE": [-0.08, 0.38, 9.1, 9.8, 10.4], "bonds_at_the_saddle": "Ta–C 2.32 Å", "log10_prefactor": 13.1}, {"step": "Ta(Cp)* → Ta(cyclo[CCHCHCHCH])* + H*", "rev-vdW-DF2": [0.81, 1.74, -4.2, -1.2, 0.8], "r²SCAN+rVV10": [0.97, 1.92, -6.0, -2.8, -0.5], "optB88-vdW": [0.79, 1.8, -4.7, -1.7, 0.4], "RPBE": [1.0, 1.95, -6.4, -3.0, -0.7], "bonds_at_the_saddle": "C–H 1.58 Å", "log10_prefactor": 14.1}, {"step": "Ta(CO)3* → Ta(CO)2* + CO*", "rev-vdW-DF2": [0.88, 1.48, -2.8, -0.1, 1.8], "r²SCAN+rVV10": [1.07, 1.56, -3.7, -0.8, 1.2], "optB88-vdW": [0.9, 1.52, -3.2, -0.4, 1.5], "RPBE": [1.03, 1.57, -3.8, -0.9, 1.1], "bonds_at_the_saddle": "Ta–C 3.12 Å", "log10_prefactor": 12.9}, {"step": "(Cp)* + H* → CpH*", "rev-vdW-DF2": [0.12, 0.69, 5.7, 7.0, 7.9], "r²SCAN+rVV10": [0.15, 0.69, 5.8, 7.0, 7.9], "optB88-vdW": [0.12, 0.79, 4.7, 6.1, 7.1], "RPBE": [0.13, 0.79, 4.7, 6.1, 7.2], "bonds_at_the_saddle": "C–H 1.41 Å", "log10_prefactor": 13.1}, {"step": "CpH* → CpH(g)", "rev-vdW-DF2": [0.91, 0.91, 8.3, 9.8, 10.9], "r²SCAN+rVV10": [0.89, 0.89, 8.5, 10.0, 11.0], "optB88-vdW": [0.96, 0.96, 7.7, 9.4, 10.5], "RPBE": [0.06, 0.06, 13.0, 13.1, 13.1], "log10_prefactor": 17.8}, {"step": "Ta(CO)2* → Ta(CO)* + CO*", "rev-vdW-DF2": [0.92, 1.43, -2.5, 0.2, 2.0], "r²SCAN+rVV10": [1.0, 1.53, -3.5, -0.7, 1.3], "optB88-vdW": [0.98, 1.43, -2.4, 0.2, 2.1], "RPBE": [1.22, 1.44, -2.5, 0.1, 2.0], "bonds_at_the_saddle": "Ta–C 3.31 Å", "log10_prefactor": 12.8}, {"step": "Ta(CO)* → Ta* + CO*", "rev-vdW-DF2": [1.26, 1.64, -3.4, -0.3, 1.8], "r²SCAN+rVV10": [1.44, 1.82, -5.3, -1.9, 0.5], "optB88-vdW": [1.28, 1.6, -3.0, 0.0, 2.1], "RPBE": [1.19, 1.45, -1.3, 1.4, 3.3], "bonds_at_the_saddle": "Ta–C 3.27 Å", "log10_prefactor": 14.1}, {"step": "CO* → CO(g)", "times": "4", "rev-vdW-DF2": [0.96, 0.96, 6.3, 7.9, 9.0], "r²SCAN+rVV10": [0.94, 0.94, 6.5, 8.1, 9.2], "optB88-vdW": [0.9, 0.9, 6.9, 8.4, 9.5], "RPBE": [0.51, 0.51, 11.1, 11.9, 12.4], "log10_prefactor": 16.4}, {"step": "Ta* → Ta(s)", "reaction_energy_eV": {"rev-vdW-DF2": -2.2, "r²SCAN+rVV10": -2.41, "optB88-vdW": -2.14, "RPBE": -2.03}}, {"step": "2/5 Al3Ta(s) → 1/5 Ta2Al(s) + Al*", "times": "1/2", "reaction_energy_eV": {"rev-vdW-DF2": 0.61, "r²SCAN+rVV10": 0.75, "optB88-vdW": 0.59, "RPBE": 0.6}}, {"step": "2 Ta(s) + Al* → Ta2Al(s)", "times": "1/2", "reaction_energy_eV": {"rev-vdW-DF2": -0.96, "r²SCAN+rVV10": -1.23, "optB88-vdW": -0.92, "RPBE": -1.01}}]}, {"dose": "Al(CH3)2Cl", "sum": "3/5 Ta2Al(s) + 9/2 [Al(CH3)2Cl]2(g) → 6/5 Al3Ta(s) + 6 Al(CH3)3(g) + 9 Cl*", "steps": [{"step": "[Al(CH3)2Cl]2(g) → 2 Al(CH3)2Cl*", "times": "9/2", "rev-vdW-DF2": [-1.74, 0.0, 4.4, 2.6, 1.0], "r²SCAN+rVV10": [-1.95, 0.0, 4.7, 3.8, 2.2], "optB88-vdW": [-1.63, 0.0, 4.5, 3.0, 1.4], "RPBE": [-0.31, 0.0, -1.3, -3.3, -4.6]}, {"step": "Al(CH3)2Cl* → Al(CH3)2* + Cl*", "times": "6", "rev-vdW-DF2": [0.43, 7.0, 8.0, 8.8], "r²SCAN+rVV10": [0.54, 0.62, 6.5, 7.6, 8.4], "optB88-vdW": [0.41, 0.59, 6.8, 7.9, 8.7], "RPBE": [0.31, 0.52, 7.6, 8.5, 9.2], "bonds_at_the_saddle": "Al–Cl 3.89 Å", "log10_prefactor": 13.1}, {"step": "Al(CH3)2Cl* → Al(CH3)Cl* + CH3*", "times": "3", "rev-vdW-DF2": [0.25, 0.43, 8.8, 9.6, 10.1], "r²SCAN+rVV10": [0.37, 0.47, 8.4, 9.3, 9.9], "optB88-vdW": [0.23, 0.45, 8.6, 9.4, 10.0], "RPBE": [0.09, 0.39, 9.2, 9.9, 10.4], "bonds_at_the_saddle": "Al–C 3.65 Å", "log10_prefactor": 13.4}, {"step": "Al(CH3)Cl* → AlCl* + CH3*", "times": "3", "rev-vdW-DF2": [0.69, 0.75, 4.9, 6.3, 7.3], "r²SCAN+rVV10": [0.83, 0.83, 4.4, 5.9, 6.9], "optB88-vdW": [0.66, 0.74, 5.1, 6.5, 7.4], "RPBE": [0.61, 0.64, 6.2, 7.3, 8.2], "bonds_at_the_saddle": "Al–C 4.07 Å", "log10_prefactor": 13.0}, {"step": "Al(CH3)2* + CH3* → Al(CH3)3*", "times": "6", "rev-vdW-DF2": [-0.18, 0.13, 9.7, 9.9, 10.1], "r²SCAN+rVV10": [-0.34, 0.04, 10.7, 10.8, 10.8], "optB88-vdW": [-0.12, 0.17, 9.3, 9.6, 9.9], "RPBE": [-0.01, 0.26, 8.3, 8.8, 9.2], "bonds_at_the_saddle": "Al–C 3.39 Å", "log10_prefactor": 11.1}, {"step": "Al(CH3)3* → Al(CH3)3(g)", "times": "6", "rev-vdW-DF2": [1.18, 1.18, 6.5, 8.5, 9.9], "r²SCAN+rVV10": [1.39, 1.39, 4.2, 6.6, 8.3], "optB88-vdW": [1.12, 1.12, 7.0, 9.0, 10.3], "RPBE": [0.26, 0.26, 13.0, 13.1, 13.1], "log10_prefactor": 18.8}, {"step": "AlCl* → Al* + Cl*", "times": "3", "rev-vdW-DF2": [-0.28, 0.15, 11.1, 11.4, 11.6], "r²SCAN+rVV10": [-0.22, 0.24, 10.2, 10.6, 10.9], "optB88-vdW": [-0.26, 0.16, 11.0, 11.3, 11.5], "RPBE": [-0.26, 0.11, 11.5, 11.7, 11.9], "bonds_at_the_saddle": "Al–Cl 2.26 Å", "log10_prefactor": 12.7}, {"step": "1/5 Ta2Al(s) + Al* → 2/5 Al3Ta(s)", "times": "3", "reaction_energy_eV": {"rev-vdW-DF2": -0.61, "r²SCAN+rVV10": -0.75, "optB88-vdW": -0.59, "RPBE": -0.6}}]}, {"dose": "H2", "sum": "Ta(cyclo[CCHCHCHCH])* + 5 H2(g) + 9 Cl* → Ta(Cp)* + 9 HCl(g)", "steps": [{"step": "H2(g) → H2*", "times": "5", "rev-vdW-DF2": [-0.06, 0.0, 5.8, 5.7, 5.7], "r²SCAN+rVV10": [-0.05, 0.0, 5.8, 5.7, 5.7], "optB88-vdW": [-0.07, 0.0, 5.8, 5.7, 5.7], "RPBE": [0.01, 0.01, 5.8, 5.7, 5.7]}, {"step": "H2* → 2 H*", "times": "5", "rev-vdW-DF2": [0.18, 1.0, 0.3, 1.9, 3.0], "r²SCAN+rVV10": [0.15, 1.01, 0.1, 1.8, 3.0], "optB88-vdW": [0.17, 1.03, -0.1, 1.6, 2.8], "RPBE": [0.28, 1.08, -0.6, 1.2, 2.5], "bonds_at_the_saddle": "H–H 1.22 Å", "log10_prefactor": 10.7}, {"step": "Ta(cyclo[CCHCHCHCH])* + H* → Ta(Cp)*", "rev-vdW-DF2": [-0.81, 0.94, 3.4, 5.2, 6.4], "r²SCAN+rVV10": [-0.97, 0.95, 3.3, 5.0, 6.3], "optB88-vdW": [-0.79, 1.01, 2.6, 4.5, 5.8], "RPBE": [-1.0, 0.95, 3.3, 5.0, 6.3], "bonds_at_the_saddle": "C–H 1.58 Å", "log10_prefactor": 13.4}, {"step": "Cl* + H* → HCl*", "times": "9", "rev-vdW-DF2": [1.28, 1.43, -1.0, 1.6, 3.4], "r²SCAN+rVV10": [1.33, 1.48, -1.6, 1.1, 3.0], "optB88-vdW": [1.34, 1.52, -2.0, 0.7, 2.7], "RPBE": [1.14, 1.4, -0.7, 1.8, 3.6], "bonds_at_the_saddle": "Cl–H 1.48 Å", "log10_prefactor": 14.1}, {"step": "HCl* → HCl(g)", "times": "9", "rev-vdW-DF2": [0.28, 0.28, 11.2, 11.6, 11.9], "r²SCAN+rVV10": [0.27, 0.27, 11.3, 11.7, 11.9], "optB88-vdW": [0.3, 0.3, 11.0, 11.4, 11.7], "RPBE": [0.05, 0.05, 13.0, 13.1, 13.1], "log10_prefactor": 14.1}]}]}, "competing_reactions": {"fastest_steps_of_each_reactant_and_ligand": {"TaCp(CO)4*": [{"step": "TaCp(CO)4* → TaCp(CO)4(g)", "rev-vdW-DF2": [0.85, 0.85, 9.7, 11.2, 12.3], "r²SCAN+rVV10": [0.93, 0.93, 8.9, 10.6, 11.7], "optB88-vdW": [0.89, 0.89, 9.3, 10.9, 12.0], "RPBE": [-1.12, 0.0, 13.0, 13.1, 13.1], "log10_prefactor": 18.7}, {"step": "TaCp(CO)4* → TaCp(CO)3* + CO*", "rev-vdW-DF2": [-1.1, 0.27, 8.8, 9.3, 9.6], "r²SCAN+rVV10": [-1.11, 0.28, 8.7, 9.2, 9.5], "optB88-vdW": [-1.07, 0.21, 9.4, 9.8, 10.0], "RPBE": [-1.16, 0.24, 9.1, 9.5, 9.8], "bonds_at_the_saddle": "Ta–C 3.09 Å", "log10_prefactor": 11.7}, {"step": "TaCp(CO)4* → Ta(CO)4* + (Cp)*", "values": "as above"}], "Al(CH3)2Cl*": [{"step": "Al(CH3)2Cl* → Al(CH3)Cl* + CH3*", "values": "as above"}, {"step": "Al(CH3)2Cl* → Al(CH3)2* + Cl*", "values": "as above"}, {"step": "Al(CH3)2Cl* → Al(CH3)2Cl(g)", "rev-vdW-DF2": [1.51, 1.51, 2.6, 5.2, 7.1], "r²SCAN+rVV10": [1.69, 1.69, 0.7, 3.7, 5.7], "optB88-vdW": [1.48, 1.48, 3.0, 5.6, 7.3], "RPBE": [0.62, 0.62, 12.1, 13.1, 13.1], "log10_prefactor": 18.6}], "H2*": [{"step": "H2* → H2(g)", "rev-vdW-DF2": [0.06, 0.06, 11.6, 11.5, 11.5], "r²SCAN+rVV10": [0.05, 0.05, 11.6, 11.5, 11.5], "optB88-vdW": [0.07, 0.07, 11.5, 11.4, 11.4], "RPBE": [-0.01, 0.0, 12.3, 12.1, 12.0], "log10_prefactor": 12.0}, {"step": "H2* → 2 H*", "values": "as above"}], "(Cp)*": [{"step": "(Cp)* → cyclo[CCHCHCHCH]* + H*", "rev-vdW-DF2": [0.9, 1.55, -2.2, 0.4, 2.2], "r²SCAN+rVV10": [0.96, 1.54, -2.1, 0.5, 2.3], "optB88-vdW": [0.85, 1.66, -3.4, -0.6, 1.4], "RPBE": [0.92, 1.75, -4.3, -1.4, 0.7], "bonds_at_the_saddle": "C–H 1.59 Å", "log10_prefactor": 14.0}], "CO*": [{"step": "CO* → CO(g)", "values": "as above"}, {"step": "CO* → C* + O*", "rev-vdW-DF2": [-0.78, 0.78, 4.2, 5.5, 6.5], "r²SCAN+rVV10": [-0.87, 0.84, 3.4, 4.9, 6.0], "optB88-vdW": [-0.95, 0.67, 5.3, 6.5, 7.3], "RPBE": [-0.39, 1.1, 0.7, 2.7, 4.0], "bonds_at_the_saddle": "C–O 1.84 Å", "log10_prefactor": 12.3}], "CH3*": [{"step": "CH3* → CH2* + H*", "rev-vdW-DF2": [0.58, 1.52, -2.6, 0.0, 1.8], "r²SCAN+rVV10": [0.62, 1.48, -2.1, 0.3, 2.1], "optB88-vdW": [0.56, 1.65, -4.0, -1.2, 0.8], "RPBE": [0.72, 1.81, -5.6, -2.6, -0.4], "bonds_at_the_saddle": "C–H 1.67 Å", "log10_prefactor": 13.3}, {"step": "CH3* → CH3(g)", "rev-vdW-DF2": [2.13, 2.13, -6.2, -2.5, 0.1], "r²SCAN+rVV10": [1.94, 1.94, -4.2, -0.8, 1.5], "optB88-vdW": [2.14, 2.14, -6.3, -2.6, 0.0], "RPBE": [1.8, 1.8, -2.7, 0.4, 2.6], "log10_prefactor": 16.2}]}, "the_precursor_alone": {"about": "One dose and purge of the precursor on the clean face at 400 °C, in rev-vdW-DF2's simulation.", "gases_given_off_less_taken_up_per_nm2": {"CO(g)": 12, "TaCp(CO)4(g)": -2.9, "H2(g)": 0.4, "CpH(g)": 0.028}, "left_on_each_nm2": {"Ta(Cp)*": 2.0, "Ta(cyclo[CCHCHCHCH])*": 0.84, "Al*": 0.29}, "one_of_its_routes": "TaCp(CO)4(g) → Ta(Cp)* + 4 CO(g)", "steps": [{"step": "TaCp(CO)4(g) → TaCp(CO)4*", "values": "as above"}, {"step": "TaCp(CO)4* → TaCp(CO)3* + CO*", "values": "as above"}, {"step": "TaCp(CO)3* → TaCp(CO)2* + CO*", "rev-vdW-DF2": [-0.15, 1.15, 1.1, 3.2, 4.7], "r²SCAN+rVV10": [-0.13, 1.31, -0.6, 1.9, 3.6], "optB88-vdW": [-0.07, 1.18, 0.8, 3.0, 4.6], "RPBE": [-0.27, 0.95, 3.3, 5.0, 6.3], "bonds_at_the_saddle": "Ta–C 2.27 Å", "log10_prefactor": 13.4}, {"step": "TaCp(CO)2* → TaCp(CO)* + CO*", "rev-vdW-DF2": [0.16, 0.55, 7.2, 8.2, 8.9], "r²SCAN+rVV10": [0.23, 6.9, 8.0, 8.7], "optB88-vdW": [0.23, 0.6, 6.7, 7.8, 8.5], "RPBE": [0.3, 0.73, 5.3, 6.6, 7.6], "bonds_at_the_saddle": "Ta–C 2.52 Å", "log10_prefactor": 13.0}, {"step": "TaCp(CO)* → Ta(Cp)* + CO*", "rev-vdW-DF2": [1.15, 1.67, -4.4, -1.3, 0.9], "r²SCAN+rVV10": [1.24, 1.86, -6.3, -2.9, -0.4], "optB88-vdW": [1.17, 1.68, -4.4, -1.3, 0.9], "RPBE": [0.85, 1.67, -4.3, -1.2, 1.0], "bonds_at_the_saddle": "Ta–O 2.76 Å", "log10_prefactor": 13.5}, {"step": "CO* → CO(g)", "times": "4", "values": "as above"}]}, "by_thermodynamics": {"about": "Each reactant's most favourable overall reaction by itself or with the film, whatever its rate, among the calculated solids and this network's gases, by rev-vdW-DF2's free energy at 300 °C.", "TaCp(CO)4": {"reaction": "40/13 Al3Ta(s) + TaCp(CO)4(g) → 4/3 Al2O3(s) + 1.641 Al4C3(s) + 53/13 TaC(s) + 5/2 H2(g)", "electronic energy, and free energy at 200, 300 and 400 °C with each gas at 1 bar, in eV": {"rev-vdW-DF2": [-19.37, -19.75, -19.68, -19.61], "r²SCAN+rVV10": [-20.83, -21.21, -21.14, -21.07], "optB88-vdW": [-20.74, -21.12, -21.04, -20.98], "RPBE": [-13.21, -13.59, -13.51, -13.45]}, "agreement": "The functionals agree on the sign at 300 °C, where they differ by up to 7.63 eV, or 40% of its mean size."}, "Al(CH3)2Cl": {"reaction": "6/13 Al3Ta(s) + Al(CH3)2Cl(g) → 0.5128 Al4C3(s) + 1/3 AlCl3(s) + 6/13 TaC(s) + 3 H2(g)", "electronic energy, and free energy at 200, 300 and 400 °C with each gas at 1 bar, in eV": {"rev-vdW-DF2": [-0.26, -1.36, -1.48, -1.61], "r²SCAN+rVV10": [-0.22, -1.31, -1.43, -1.56], "optB88-vdW": [-0.47, -1.57, -1.69, -1.81], "RPBE": [1.08, -0.02, -0.14, -0.27]}, "agreement": "The functionals agree on the sign at 300 °C, where they differ by up to 1.55 eV, or 131% of its mean size."}, "H2": "none"}, "decomposition_in_the_gas": {"method": "Single points in Gaussian bases in our DFT code, on PBE0-D3(BJ) structures, for the single steps that a search with the learned potential OrbMol-v2 found likeliest. Saddles have transition-state theory's rates, and bonds that break without one a ceiling, from rejoining at every collision. The rates are for 10 Pa of the vapour in 100 Pa of N2, and are forward ones alone, so less is lost where the products rejoin. Surfaces, chains and routes of several steps aren't counted, and can be far faster. Against 5 measured rates of silanes' and aluminium alkyls' eliminations at high pressure, the rates were off by a mean factor of 18.1 in ωB97M-V, 19.8 in PBE0-D3(BJ) and 86.0 in r²SCAN-D4. As free-energy barriers, in ωB97M-V, 8 differences between them of over 0.2 eV (0.68 on average) were 29% off, and 100% had the right sign. So ωB97M-V missed our pass mark (tenfold, with differences under 50% off and 85% right in sign). No transition metal's rate was checked, nor the slowing at low pressure. These rates aren't in the simulation.", "TaCp(CO)4": {"fastest_at_400_°C": "TaCp(CO)4 → TaCp(CO)3 + CO", "doubts": ["Some of these results are doubtful; see the notes after them."], "log10 of a ceiling on the calculated channels' forward rate per second at 200, 300 and 400 °C": {"ωB97M-V": [-0.8, 2.6, 4.9], "PBE0-D3(BJ)": [-5.3, -1.1, 1.8], "r²SCAN-D4": [-6.6, -2.2, 0.9], "ωB97M(2)": [-4.7, -0.6, 2.2], "CCSD(T)": [-3.4, 0.5, 3.1]}, "notes_on_the_results": {"doubts": ["The fastest channel, TaCp(CO)4 → TaCp(CO)3 + CO, needs a change of spin, so its real rate may be lower by many powers of ten."]}}, "Al(CH3)2Cl": {"fastest_at_400_°C": "Al(CH3)2Cl → Al(CH3)Cl + CH3", "doubts": ["Some of these results are doubtful; see the notes after them."], "log10 of a ceiling on the calculated channels' forward rate per second at 200, 300 and 400 °C": {"ωB97M-V": [-21.8, -14.8, -9.9], "PBE0-D3(BJ)": [-19.4, -12.7, -8.2], "r²SCAN-D4": [-18.0, -11.5, -7.2], "ωB97M(2)": [-21.3, -14.4, -9.6], "CCSD(T)": [-20.6, -13.8, -9.1]}, "notes_on_the_results": {"doubts": ["The splitting of Al2(CH3)4Cl2 isn't counted as decomposition. In ωB97M-V, 0.942% of the formula units in 10 Pa are single Al(CH3)2Cl at 100 °C, and 100% at 400 °C. The total lacks their reactions with each other, and the oligomers' own channels."]}}, "H2": {"fastest_at_400_°C": "H2 → 2 H", "log10 of a ceiling on the calculated channels' forward rate per second at 200, 300 and 400 °C": {"ωB97M-V": [-39.8, -31.6, -25.8], "PBE0-D3(BJ)": [-38.0, -30.1, -24.5], "r²SCAN-D4": [-39.4, -31.3, -25.6], "ωB97M(2)": [-39.8, -31.6, -25.8], "CCSD(T)": [-40.2, -31.9, -26.1]}}}}, "simulated_growth": {"about": "Simulated every 25 °C. Growth is the metal's atoms a nm² in the last cycle, and counts from 0.15. It's unlimited, as in chemical vapour deposition, if it's over 30 or if a dose of the precursor by itself still deposits over a quarter as much after 200 to 1,900 s of it, on the shared steps, which lack any traps or routes that this cycle's add. That deposit may then still be changing, by tenfold or more. What one reactant deposits otherwise is named at about that share, and etching is a net loss of the metal. Such rates assume an endless supply of gas. Self-limited growth needn't be saturated, since the cycle may clear the residues that stop a reactant by itself. A window is where growth is self-limited, the metal's share of the deposit is within 9 at.% of the film's, the precursor doesn't go on depositing with its residues, and no foreign solid is named. One is named only if it's favoured at the end of every dose (in unlimited growth, of the precursor's), among the elements and the incomplete set of compounds, nearly all binary, that were calculated. The face also has to hold over one atom a nm² of each of its foreign elements, even if only in whole ligands, so a solid may be favoured within a window too. Of several, the one that gains most for each of its atoms is named, though another may be more stable. All four functionals put every checked deposition from a halide, a carbonyl or RuO4 too far uphill, by about half of its enthalpy's mean size, so a lack of growth, or etching, may be false even where they agree.", "doubt": "The precursor's carbon has no sink in the model's main runs, so any that stays shuts the face, and limits the growth by assumption. A lack of deposition by the precursor alone, or a window's upper end, is therefore no sign that it's stable. In the other limit, if its carbon can also become graphite with no barrier, which may be too easy, the precursor alone first goes on depositing at 550 °C in rev-vdW-DF2. Only bare C atoms and chains become graphite, so any other fragments can jam the face, and delay that by over 100 K.", "rev-vdW-DF2": {"outcomes": {"50 to 425 °C": "no growth of Al3Ta, with solid TaC favoured", "450 °C": "no growth of Al3Ta, with solid C favoured", "475 °C": "no growth of Al3Ta, with solid C favoured; the co-reactant by itself, from the clean face, goes on depositing its own metal", "500 to 650 °C": "the cycles deposit an excess of the co-reactant's metal, with solid C favoured; the co-reactant by itself, from the clean face, goes on depositing its own metal"}, "°C": [100, 150, 200, 250, 300, 350, 400], "Ta in a cycle": [0, 0, 0, 0, 0, 0, 0], "Al in a cycle": [0, 0, 0, 0.0056, 0, 0, 0], "Ta from the precursor alone, with no sink for its carbon": [0, 0, 0, 0, 0, 0, 0], "Ta from the precursor alone, if its residues can form solids, and its carbon graphite, with no barrier": [0, 0, 0, 0, 0, 0, 0], "still_changing_in_the_last_cycle": "425 and 475 to 500 °C", "C left in broken ligands by its first dose": [0.007, 0.0086, 0.0077, 0.019, 0.21, 1.6, 4.2], "at_400_°C_where_the_cycles_give_no_growth": {"left_on_each_nm2": {"Ta(cyclo[CCHCHCHCH])*": 2.3, "CCC*": 0.43, "CHCC*": 0.3}, "most_limiting_step": "The face is still slowly filling with C, of which the doses remove less than they bring."}}, "r²SCAN+rVV10": {"outcomes": {"50 to 150 °C": "no growth of Al3Ta, with solid TaC favoured", "175 to 225 °C": "no growth of Al3Ta, with solid C favoured", "250 °C": "no growth of Al3Ta, with solid Al2O3 favoured", "275 °C": "no growth of Al3Ta, with solid Al2O3 favoured; the co-reactant by itself, from the clean face, goes on depositing its own metal", "300 to 650 °C": "the cycles deposit an excess of the co-reactant's metal, with solid C favoured; the co-reactant by itself, from the clean face, goes on depositing its own metal"}, "°C": [100, 150, 200, 250, 300, 350, 400], "Ta in a cycle": [0, 0, 0, 0, 0, 0, 0], "Al in a cycle": [0, 0, 0, 0, 1.0, 10, 71], "Ta from the precursor alone, with no sink for its carbon": [0, 0, 0, 0, 0, 0, 0], "Ta from the precursor alone, if its residues can form solids, and its carbon graphite, with no barrier": [0, 0, 0, 0, 0, 0, 0], "atoms from Al(CH3)2Cl alone, in one dose after a long exposure of the clean face": [0, 0, 0, 0.063, 1.3, 15, 180], "still_changing_in_the_last_cycle": "300, 450 to 500 and 600 °C", "C left in broken ligands by its first dose": [0, 0, 0, 0, 0.0079, 0.048, 0.46], "at_275_°C_where_the_cycles_give_no_growth": {"left_on_each_nm2": {"Al*": 14, "Ta(Cp)*": 1.6, "AlCl3*": 1.5, "TaCp(CO)*": 1.2}, "most_limiting_step": "TaCp(CO)3* → Ta(CO)3* + (Cp)*, in the dose and purge of TaCp(CO)4. Its barrier on the bare face is 1.66 eV. Made ten times faster both ways, it raises the growth a few cycles later from 1.5e-07 to 5e-07, the most of 55 tried that pile up no residue. Over the last 20 of 200 more cycles the mean growth is 4.7e-07 with that haste, and 7.1e-08 without."}}, "optB88-vdW": {"outcomes": {"50 to 450 °C": "no growth of Al3Ta, with solid TaC favoured", "475 to 625 °C": "no growth of Al3Ta, with solid C favoured", "650 °C": "no growth of Al3Ta, with solid TaC favoured"}, "°C": [100, 150, 200, 250, 300, 350, 400], "Ta in a cycle": [0, 0, 0, 0, 0, 0, 0], "Al in a cycle": [0, 0, 0, 0, -0.073, 0, 0], "Ta from the precursor alone, with no sink for its carbon": [0, 0, 0, 0, 0, 0, 0], "Ta from the precursor alone, if its residues can form solids, and its carbon graphite, with no barrier": [0, 0, 0, 0, 0, 0, 0], "still_changing_in_the_last_cycle": "425 to 475 °C", "where_the_film_loses_almost_only_Al,_which_can't_last": "300 °C", "C left in broken ligands by its first dose": [0.039, 0.04, 0.023, 0.024, 0.18, 1.6, 4.3], "at_400_°C_where_the_cycles_give_no_growth": {"left_on_each_nm2": {"Ta(cyclo[CCHCHCHCH])*": 2.3, "CCC*": 0.41, "Ta(Cp)*": 0.39, "Cl*": 0.37}, "most_limiting_step": "The face is still slowly filling with C, of which the doses remove less than they bring."}}, "RPBE": {"outcomes": {"50 to 275 °C": "no growth of Al3Ta", "300 °C": "no growth of Al3Ta; the co-reactant by itself, from the clean face, goes on depositing its own metal", "325 to 475 °C": "the cycles deposit an excess of the co-reactant's metal; the co-reactant by itself, from the clean face, goes on depositing its own metal", "500 to 525 °C": "the cycles deposit an excess of the co-reactant's metal, with solid C favoured; the co-reactant by itself, from the clean face, goes on depositing its own metal", "550 to 575 °C": "the cycles deposit an excess of the co-reactant's metal, with solid C favoured", "600 to 650 °C": "no growth of Al3Ta, with solid TaC favoured"}, "°C": [100, 150, 200, 250, 300, 350, 400], "Ta in a cycle": [0, 0, 0, 0, 0, 0, 0], "Al in a cycle": [0, 0, 0, 0, 0.67, 9.7, 85], "Ta from the precursor alone, with no sink for its carbon": [0, 0, 0, 0, 0, 0, 0], "Ta from the precursor alone, if its residues can form solids, and its carbon graphite, with no barrier": [0, 0, 0, 0, 0, 0, 0], "atoms from Al(CH3)2Cl alone, in one dose after a long exposure of the clean face": [0, 0, 0, 0.019, 0.67, 9.7, 85], "C left in broken ligands by its first dose": [0, 0, 0, 0, 0, 0, 0], "at_300_°C_where_the_cycles_give_no_growth": {"left_on_each_nm2": {"Al*": 15}}}, "rev-vdW-DF2, if every adsorbate crowds every other": {"50 to 650 °C": "no growth of Al3Ta, with solid TaC favoured"}, "rev-vdW-DF2, if a metal atom can join or leave the film with one halogen, as at a kink": {"50 to 425 °C": "no growth of Al3Ta, with solid TaC favoured", "450 °C": "no growth of Al3Ta, with solid C favoured", "475 °C": "no growth of Al3Ta, with solid C favoured; the co-reactant by itself, from the clean face, goes on depositing its own metal", "500 to 650 °C": "the cycles deposit an excess of the co-reactant's metal, with solid C favoured; the co-reactant by itself, from the clean face, goes on depositing its own metal"}}, "one_simulated_cycle": {"about": "Cycle 100 of rev-vdW-DF2's simulation at 400 °C, on each nm². Only the largest amounts are given.", "doses": [{"dose": "TaCp(CO)4", "gases_given_off_less_taken_up": {"AlCl(g)": 0.019}, "left_after_its_purge": {"Ta(cyclo[CCHCHCHCH])*": 2.3, "CCC*": 0.43, "CHCC*": 0.29, "Al*": 0.28}, "change_in_solids": {}}, {"dose": "Al(CH3)2Cl", "gases_given_off_less_taken_up": {"Al(CH3)2Cl(g)": -260000, "Al(CH3)3(g)": 130000, "Al(CH3)Cl2(g)": 130000, "[Al(CH3)2Cl]2(g)": -74, "CH3(g)": 43, "AlCl(g)": 20, "AlCl3(g)": 19}, "left_after_its_purge": {"Ta(cyclo[CCHCHCHCH])*": 2.9, "CCC*": 0.43, "Cl*": 0.34, "Al*": 0.3, "CHCC*": 0.3}, "change_in_solids": {"Al3Ta(s)": 0.12, "Ta2Al(s)": -0.059}}, {"dose": "H2", "gases_given_off_less_taken_up": {"AlCl(g)": 0.31, "H2(g)": -0.27}, "left_after_its_purge": {"Ta(cyclo[CCHCHCHCH])*": 2.3, "CCC*": 0.43, "CHCC*": 0.3, "Al*": 0.28}, "change_in_solids": {"Al3Ta(s)": -0.11, "Ta2Al(s)": 0.056}}], "atoms_still_piling_up_in_each_cycle": {"C": 0.02}}, "simulated_window_up_to_400_°C": {"rev-vdW-DF2": "none", "r²SCAN+rVV10": "none", "optB88-vdW": "none", "RPBE": "none", "agreement": "No functional has one.", "rev-vdW-DF2, if every adsorbate crowds every other": "none", "rev-vdW-DF2, if a metal atom can join or leave the film with one halogen, as at a kink": "none"}}